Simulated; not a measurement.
{"formula": "YInO3", "space_group": "P6_3cm", "property": "point defect", "of": {"defect": "Y on In's site"}, "method": {"name": "HSE06 supercell at one k-point, with the atoms relaxed from where r²SCAN left them after a search in PBEsol, and corrected for its size, with r²SCAN's changes of energy in a larger supercell of 210 atoms", "program": "VASP 6.6.1, with our DFT code for the band gap and the permittivities, and pydefect 0.10.1 for the correction", "known_error": "This sort of defect wasn't checked systematically, but donors' levels deeper than 0.1 eV were 0.3 eV from measured ones on average, and anion vacancies' 0.5 eV; those tests had no larger supercell and no relaxation in the hybrid."}, "notes": ["Charges from +2 to −2 were calculated, in a supercell of 90 atoms whose images lie 10.9 Å apart. There, at one mean-value k-point, away from Γ, VASP relaxed 27 defect structures with PBEsol, and then, with r²SCAN, the best at each charge that the defect held. A relaxation stops, often at its first step in the second functional, once it is predicted to gain under 4 meV more in the first or 8 meV in the second, and that gain is counted. One that runs out of steps may have up to 50 meV left. The size correction (after Kumagai and Oba) uses a static permittivity of 12.5 to 12.7 by axis.", "An electron that might trap itself beside it wasn't sought.", "The remaining notes are on the crystal's structure and ground state.", "The gap in r²SCAN is typically 20 to 30% too narrow, by our tests."], "caution": "Some of these results are doubtful; see the notes after them.", "values": {"stable_charges": null, "transition_levels": null}, "structure": {"cell": {"a": 6.288, "c": 12.27}, "sites": [["Y", "2a", 0, 0, 0], ["Y", "4b", "1/3", "2/3", 0.0356], ["In", "6c", 0.3334, 0, 0.2702], ["O", "2a", 0, 0, 0.3022], ["O", "4b", "1/3", "2/3", 0.2422], ["O", "6c", 0.3059, 0, 0.0991], ["O", "6c", 0.3622, 0, 0.4397]], "relaxed_in": "r²SCAN", "starting_structure": "a measured one from the Crystallography Open Database"}, "ground_state": {"method": "r²SCAN", "program": "our DFT code", "energy_above_hull_meV_per_atom": 4, "magnetic_order": "none"}, "notes_on_the_results": {"notes": ["VASP then relaxed the perfect cell and four of the defect's structures in HSE06, on the same lattice. The perfect cell's atoms moved by up to 0.01 Å, which gained 0.01 eV, and the defect's structures were given the same moves beforehand. The valence-band top is the perfect cell's highest level, moved by r²SCAN's step from its k-point to the true top. The gap of 3.59 eV is HSE06's by our DFT code on r²SCAN's structure, plus the 0.02 eV by which relaxing widened it at the cell's k-point.", "With r²SCAN, VASP also relaxed the states that are stable or nearly so in a larger supercell, of 210 atoms whose images lie 13.8 Å apart, and corrected them likewise. That changed their energies by −0.02 eV at +1 and 0.00 eV at 0. HSE06 wasn't run in that cell, and its energies at those charges are given the same changes.", "Its levels in HSE06 aren't settled, since the study in r²SCAN, with self-interaction taken out, traps a hole on it, and the hybrid binds it less than that study does, and by under 0.6 eV if at all, starting from a structure from that study.", "Counting from the valence-band top, the study from r²SCAN's energies, in HSE06's gap of 3.57 eV on r²SCAN's structure, has (+1/0) at 0.49 eV. That study's energy at a charge of +1 isn't plain r²SCAN's, whose self-interaction tends to spread a carrier. The trapped hole's energy is taken from its orbital, as calculated in the same structure without that carrier. Not all of that study's levels are settled.", "These further numbers aren't settled. By HSE06's own states, at +2, +1 and 0, (+2/+1) lies 0.16 eV above the valence-band top, and (+1/0) lies 0.24 eV above the valence-band top.", "The remaining notes are on the crystal's structure and ground state.", "Learned potentials relaxed some other structures of this formula and put them higher, and DFT didn't calculate them, so one may still be lower."]}, "run_times": {"this_property": ["Our DFT code, r²SCAN single point (30 atoms, 32 k-points): 22 s on 4 vCPUs (Intel Xeon 6975P-C).", "Our DFT code, HSE06 single point with band energies (30 atoms, 32 k-points, bands at 3 k-points): 97 s on 16 vCPUs (AMD EPYC).", "Our DFT code, r²SCAN single point with band energies (30 atoms, 75 k-points, bands at 4 k-points): 42 s on 4 vCPUs (Intel Xeon Platinum 8488C).", "Our DFT code, r²SCAN DFPT Γ-point phonons, permittivity and Born charges with their ground state (30 atoms, 75 k-points, further k-points of its own for the field's response): 14 min on 4 vCPUs (Intel Xeon Platinum 8375C).", "pydefect, finite-size charge corrections, 33 runs: 2 to 8 s each on 4 vCPUs, summing to 88 s.", "Its runs, timed or not, include those on the perfect crystal, and the semilocal search for the defect's structures."]}}